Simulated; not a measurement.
{"formula": "ZrTiMoPt", "space_group": "F-43m", "property": "Bader charges", "method": {"name": "r²SCAN, with Bader's analysis of the density", "program": "our DFT code", "known_error": "In our tests on over 100 crystals, our DFT code's and VASP's mean charges of an element differed by 0.01 e in the median, and by about 0.3 e at most, in perchlorates, where our DFT code's match a calculation with all the electrons."}, "notes": ["A Bader charge is not an oxidation state: in a salt it's usually smaller, and in an alloy it also counts how the atoms share the space.", "Our own script averages the atoms' charges, and gives any maximum of the density on a bond between two like atoms of a non-metal or metalloid to those atoms.", "Electrons between the atoms, as in an electride, count as an atom's unless the density has a maximum there.", "The values leave out spin–orbit coupling."], "values": {"mean_charges_e": {"Zr": 1.49, "Ti": 1.36, "Mo": -0.74, "Pt": -2.11}, "mean_basin_volumes_Å3": {"Zr": 12.9, "Ti": 10.2, "Mo": 20.0, "Pt": 24.2}}, "structure": {"cell": {"a": 6.458}, "sites": [["Zr", "4a", 0, 0, 0], ["Ti", "4b", 0.5, 0.5, 0.5], ["Mo", "4c", 0.25, 0.25, 0.25], ["Pt", "4d", 0.75, 0.75, 0.75]], "relaxed_in": "r²SCAN", "starting_structure": "a calculated one from the Alexandria database"}, "ground_state": {"method": "r²SCAN", "program": "our DFT code", "energy_above_hull_meV_per_atom": 88, "magnetic_order": "none"}, "run_times": {"this_property": ["Our DFT code, r²SCAN single point with Bader charges (4 atoms, 15×15×15 k-mesh): 22 s on 4 vCPUs (Intel Xeon)."]}}